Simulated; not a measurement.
{"formula": "Ca(BH4)2", "space_group": "Fddd", "property": "electric field gradients and quadrupole couplings", "method": {"name": "r²SCAN", "program": "dft", "known_error": "In our tests on 74 crystals, 83 quadrupole couplings of various elements lay typically 10% from the measured ones, and within 25% four times in five, though small ones can be far off."}, "notes": ["The gradients are for atoms at rest. Vzz is the tensor's principal value of largest size. A coupling is the size of eQVzz/h, for the isotope's tabulated quadrupole moment Q (Stone, IAEA, INDC(NDS)-0833, 2021). A site's number counts its element's sites in the structure's order.", "Our tests had no ²H.", "The remaining notes are on the crystal's structure and ground state.", "The gap in r²SCAN is typically 20 to 30% too narrow, by our tests."], "caution": "Some of these results are doubtful; see the notes after them.", "values": {"sites": {"Ca": {"Vzz_1e21_V_per_m2": -0.79, "asymmetry": 0.52, "isotope": "43Ca", "quadrupole_coupling_size_MHz": 0.779, "highest_NQR_line_MHz": 0.162}, "B": {"Vzz_1e21_V_per_m2": -0.24, "asymmetry": 0.82, "Vzz_axis": "at 36° to the line to its nearest atom, an H", "isotope": "11B", "quadrupole_coupling_size_MHz": 0.239, "highest_NQR_line_MHz": 0.132}, "H1": {"Vzz_1e21_V_per_m2": 1.71, "asymmetry": 0.16, "isotope": "2H", "quadrupole_coupling_size_MHz": 0.118, "highest_NQR_line_MHz": 0.093}, "H2": {"Vzz_1e21_V_per_m2": 1.85, "asymmetry": 0.15, "isotope": "2H", "quadrupole_coupling_size_MHz": 0.128, "highest_NQR_line_MHz": 0.101}}}, "structure": {"origin_choice": 2, "cell": {"a": 7.356, "b": 8.741, "c": 12.969}, "sites": [["Ca", "8a", 0.125, 0.125, 0.125], ["B", "16g", 0.125, 0.125, 0.3487], ["H", "32h", 0.0118, 0.3779, 0.5449], ["H", "32h", 0.1109, 0.0125, 0.4031]], "relaxed_in": "r²SCAN", "starting_structure": "a calculated one from the Materials Project"}, "ground_state": {"method": "r²SCAN", "program": "dft", "energy_above_hull_meV_per_atom": 0, "magnetic_order": "none"}, "notes_on_the_results": {"notes": ["By Löwdin's projections, B's p orbital along the axis of Vzz holds 0.94 electrons, and the two across it 0.91 each on average. These counts move charge from anions to cations, so they compare only between sites with like neighbours, and to about 0.03 electron. In our tests an imbalance of under 0.2 electron followed the gradient poorly.", "Where the asymmetry is near 1, Vzz's sign and axis say little."]}, "run_times": {"this_property": ["r²SCAN single point with electric field gradients (22 atoms, 189 k-points): 7 s on 4 vCPUs (AMD EPYC).", "r²SCAN single point (22 atoms, 189 k-points): 12 s on 4 vCPUs (AMD EPYC).", "Together these used 76 vCPU-seconds."]}}